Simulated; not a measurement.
{"title": "Co-reactant's ligand exchange, on α-cristobalite SiO₂(101) with 4.9 single silanols per nm²: first GaMe₃ binds at O–H and loses Me as CH₄; and in this step AcOH replaces the grafted group's Me with OAc, releasing CH₄", "sort": "co-reactant's ligand exchange", "process": "Steps of this sort occur in a co-reactant's half-cycle of atomic layer deposition. These molecules and this surface are one of many combinations that were calculated for comparison, and need not be a working process.", "equation": "O–GaMe₂* + AcOH → O–GaMe(OAc)* + CH₄", "notation": "A star marks what is bound to the surface. The atoms before a grafted atom count the surface's hydrogens that its ligands have taken, and it may be bonded to more. Me is methyl.", "surface": "α-cristobalite SiO₂(101) with 4.9 single silanols per nm², carrying the product of O–H* + GaMe₃ → O–GaMe₂* + CH₄. Its Ga atom is bonded to one O and one OH of the face's own", "molecules": ["GaMe₃, trimethylgallium (TMGa)", "AcOH, acetic acid", "CH₄, methane"], "series": [{"series": "on α-cristobalite SiO₂(101) with 4.9 single silanols per nm²: first MMe₃ binds at O–H and loses Me as CH₄; and in this step AcOH replaces the grafted group's Me with OAc, releasing CH₄", "what_changes": "the central atom M", "here": "Ga"}, {"series": "on α-cristobalite SiO₂(101) with 4.9 single silanols per nm²: first GaMe₃ binds at O–H and loses Me as CH₄; and in this step HY replaces the grafted group's Me with Y, releasing CH₄", "what_changes": "the molecule HY", "here": "AcOH"}], "method": {"slab": "The slab was cut from the bulk crystal, with two sheets of tetrahedra. Its lowest layers are held at the bulk's places, and their cut bonds are capped with H. Its top was annealed with the learned potential PET-MAD-S 1.6, and r²SCAN+rVV10 then chose among several forms. The cell has r²SCAN+rVV10's own lattice constants. For this record DFT relaxed all but the 40 held atoms of the slab's 120 (GaSi₃₂C₂H₂₁O₆₄), in a periodic cell of 12.86 by 12.86 Å at 99° (1.63 nm²) that is 25 Å high. Any DFT that went into making the slab beforehand, as for its lattice constants, was done in our DFT code, another plane-wave PAW code.", "dft": "Plane-wave PAW DFT in VASP 6.6.1, with a cutoff of 500 eV, the Γ point alone, Gaussian smearing of 0.01 eV and a dipole correction. Each gas is one molecule in a box, at the same cutoff. The PAW datasets are VASP's C_GW_new, Ga_d, H_GW, O_GW_new and Si, whose projectors are applied in real space on slabs. Structures were converged on r²SCAN+rVV10's own forces, to 0.03 eV/Å unless a doubt says otherwise, by our optimiser, in which a learned potential only chooses the next point. Each energy is then a single point from a fresh start, with its total moment held at a whole number. Where a closed shell on a slab had orbitals that polarise easily, or a narrow gap, a start with opposed moments was tried too, and a triplet if that won, if the gap was narrow or, in r²SCAN+rVV10, if one atom had filled and empty levels close together. A molecule with a small gap was tried at other total moments. Other methods began from r²SCAN+rVV10's moments, and on a slab kept an open shell's total. The lowest state is given, and that search can miss a lower one. The values in HSE06-D3(BJ), rev-vdW-DF2 and RPBE are such single points on r²SCAN+rVV10's structures, and not those methods' own minima or saddles. RPBE has no dispersion term, so can put a state that dispersion binds, as it does a large adsorbed molecule, far too high. Short launches in RPBE start each run, seed its spins, and print the charges of r²SCAN+rVV10's orbitals, which they then hold still. Their energies and forces, of which VASP can warn, aren't used.", "search": "Paths were searched with the potential PET-MAD (PET-MAD-S 1.6, learned from r²SCAN without spin), with D3(BJ) added. From 4 choices of reacting atoms it relaxed 224 poses with the bonds half made, tried to climb from 32 of them to saddles, and drove the bonds from 20 other starts, and found 48 paths, repeats included. The choices were of these sorts: at the grafted Ga, with the molecule's hydrogen going straight to the Me; at the grafted Ga, with the acid's other oxygen binding. A second learned potential made 192 further searches for saddles and relaxed 200 poses of the adsorbed gas. 7 of the lowest paths were then tried in DFT. The record gives one that runs downhill from the gas if there is one, and otherwise the lowest, preferring those without side reactions. Each saddle has a negative curvature in DFT, and was followed down on both sides. A lower path, or another reaction altogether, may exist. Any barrier between the gas and the path's start wasn't searched for in DFT.", "clusters": "A value “on a cluster” is the slab's in HSE06-D3(BJ), plus the named method's less HSE06-D3(BJ)'s on C4H15GaO4Si, which is cut from each structure around the reacting atoms, with H on its 4 cut bonds. A gas is its own cluster. Those runs are PySCF's, all-electron and scalar-relativistic (X2C), with density fitting and no counterpoise correction. The functionals are in x2c-TZVPPall with added diffuse functions, and the VV10 and rVV10 terms are evaluated on densities that were converged without them. CCSD(T) is on restricted Hartree–Fock orbitals in x2c-TZVPPall, with a frozen core, and without the empty natural orbitals that MP2 and HSE06 hardly fill. MP2 adds those orbitals and the step to x2c-QZVPPall with diffuse functions, without extrapolating. Whatever the cluster leaves out, such as most of a molecule's binding by dispersion, stays the hybrid's. As a test of the cut, the change from r²SCAN+rVV10 to HSE06-D3(BJ) in the barrier differs by 0.01 eV between cluster and slab, or 1% of that value. In six other cases, ωB97M-V's values on a cluster lay a mean 0.07 eV (6%) from its values on the whole slab in our DFT code, mostly binding more, and 0.19 eV (25%) for one adsorption.", "zero_point_terms": "They are harmonic, from the vibrations of 20 atoms at and around the reacting bonds, with all the others held. Each is for r²SCAN+rVV10's own states, and needn't suit a method whose value is between others. DFT's are from central differences of 0.03 Å, which soften the turning of an X–H, so that a free H₂'s or HF's reads up to about 200i cm⁻¹. "}, "known_errors": ["This sort of step missed our check against measurements. Against 4 measured apparent activation energies, of silanes with silica's OH and of water with Al–CH₃, with zero-point terms added, r²SCAN+rVV10 was off by 0.27 eV on average (31% of their mean size), and too low in 2. On the same structures the error was 0.26 eV (30%) in HSE06-D3(BJ), 0.28 eV (33%) in rev-vdW-DF2, 0.48 eV (56%) in RPBE. Of 5 differences over 0.3 eV between those cases, r²SCAN+rVV10 had the right sign in 3, and was off by 0.45 eV (55%) on average. One reference was measured in supercritical CO₂, and one is our slope through two measured rates. No barrier of a metal precursor, or on a nitride, was checked. As a rough test of energies, one molecule's ligand exchanges in r²SCAN+rVV10 released this share of a whole cycle's measured heat, which includes the film's condensation: 72% for Al₂O₃. These checks, and any counts of repeated searches, are from calculations in our DFT code, another code. On our DFT code's structures for 81 cases, VASP's barriers and energies differed from that code's by a mean 0.016 eV in r²SCAN+rVV10 (1.4% of their mean size), by 0.009 eV or less in HSE06-D3(BJ) and RPBE (under 1%), and by 0.031 eV in rev-vdW-DF2 (3%). In the 38 quickest of 64 cases that were repeated whole, r²SCAN+rVV10's values differed by a median 0.013 eV (1%). But three of those searches ended with another path or site, and had values up to fourfold, or 1.5 eV, apart.", "In 97 random steps of this kind, searched with one potential, a second search with twice the tries found a path more than 0.1 eV lower, or one with no barrier, in 16, where barriers averaged 0.9 eV. Three slower ones hadn't ended, and neither search can find a mechanism that wasn't among its routes.", "In our DFT code, a finer k-mesh moved barriers and reaction energies by under 0.01 eV on average (under 1%), and by 0.17 eV at most.", "Energies are electronic ones, extrapolated to no smearing, with no zero-point, thermal or entropy terms and no spin–orbit coupling. They hold for this slab and coverage, and the slab's size wasn't varied for this case."], "doubts": ["Some of these results are doubtful; see the notes after them."], "reacting_bonds": {"site_and_mechanism": "at the grafted Ga, with the acid's other oxygen binding", "bonds_to_form": ["H128–C117", "Ga112–O123"], "bonds_to_break": ["O124–H128", "Ga112–C117"]}, "outcome": "One saddle was found on the path.", "values": [{"quantity": "barrier", "definition": "The energy of the saddle less that of the adsorbed complex. The path itself starts 0.25 eV above the latter, and no barrier between those two was calculated.", "eV": {"r²SCAN+rVV10": 0.73, "CCSD(T) on a cluster": 0.88, "HSE06-D3(BJ)": 0.8, "rev-vdW-DF2": 0.72, "RPBE": 0.8, "ωB97M-V on a cluster": 0.89}, "agreement": "The slab's 3 methods with dispersion span 0.08 eV, or 11% of r²SCAN+rVV10's value.", "zero_point_term_to_add_eV": {"r²SCAN+rVV10": -0.1}}, {"quantity": "saddle's energy from the gas", "definition": "The energy of the saddle less that of the reactants apart. It's negative where the saddle lies below the gas's level.", "eV": {"r²SCAN+rVV10": -0.3, "CCSD(T) on a cluster": -0.08, "HSE06-D3(BJ)": -0.21, "rev-vdW-DF2": -0.21, "RPBE": 0.38, "ωB97M-V on a cluster": -0.08}, "agreement": "The slab's 3 methods with dispersion agree on the sign, and span 0.09 eV, or 30% of r²SCAN+rVV10's value. RPBE, without dispersion, has the opposite sign to r²SCAN+rVV10.", "zero_point_term_to_add_eV": {"r²SCAN+rVV10": -0.08}}, {"quantity": "reverse barrier", "definition": "The energy of the saddle less that of the path's end.", "eV": {"r²SCAN+rVV10": 0.86, "CCSD(T) on a cluster": 1.11, "HSE06-D3(BJ)": 0.94, "rev-vdW-DF2": 0.85, "RPBE": 1.02, "ωB97M-V on a cluster": 1.07}, "agreement": "The slab's 3 methods with dispersion span 0.09 eV, or 10% of r²SCAN+rVV10's value.", "zero_point_term_to_add_eV": {"r²SCAN+rVV10": -0.08}}, {"quantity": "adsorption energy", "definition": "The energy of the adsorbed complex less that of the reactants apart. It's negative where the gas binds. The value includes a change of the surface's own, in which O104–Ga112 parted. Only places near the reacting sites were searched.", "eV": {"r²SCAN+rVV10": -1.03, "CCSD(T) on a cluster": -0.96, "HSE06-D3(BJ)": -1.0, "rev-vdW-DF2": -0.93, "RPBE": -0.42, "ωB97M-V on a cluster": -0.96}, "agreement": "The slab's 3 methods with dispersion agree on the sign, and span 0.10 eV, or 10% of r²SCAN+rVV10's value. RPBE, without dispersion, has the same sign as r²SCAN+rVV10.", "zero_point_term_to_add_eV": {"r²SCAN+rVV10": 0.02}}, {"quantity": "reaction energy", "definition": "The energy of the products apart less that of the reactants apart. It's negative where the step releases energy. The surface after was relaxed from this path's end, and may not be in its lowest form.", "eV": {"r²SCAN+rVV10": -1.37, "CCSD(T) on a cluster": -1.36, "HSE06-D3(BJ)": -1.32, "rev-vdW-DF2": -1.25, "RPBE": -1.13, "ωB97M-V on a cluster": -1.33}, "agreement": "The slab's 3 methods with dispersion agree on the sign, and span 0.12 eV, or 9% of r²SCAN+rVV10's value. RPBE, without dispersion, has the same sign as r²SCAN+rVV10.", "zero_point_term_to_add_eV": {"r²SCAN+rVV10": -0.04}}, {"quantity": "reaction energy to the lowest product found", "definition": "The same equation's energy, to the lowest product of a separate search over sites and conformers, which a learned potential proposed and DFT relaxed. No path to that product was calculated. This case's series take this value. Its route or site, before it relaxed: at the grafted Ga, with the molecule's hydrogen going straight to the Me. In it Ga112 is bonded to O98, C113, O124 and O104; O124 is bonded to C122 and Ga112.", "eV": {"r²SCAN+rVV10": -1.59, "HSE06-D3(BJ)": -1.52, "rev-vdW-DF2": -1.49, "RPBE": -1.27}, "agreement": "The slab's 3 methods with dispersion agree on the sign, and span 0.10 eV, or 6% of r²SCAN+rVV10's value. RPBE, without dispersion, has the same sign as r²SCAN+rVV10."}, {"quantity": "reaction energy before anything leaves", "definition": "The energy of the path's end less that of the reactants apart.", "eV": {"r²SCAN+rVV10": -1.16, "CCSD(T) on a cluster": -1.18, "HSE06-D3(BJ)": -1.15, "rev-vdW-DF2": -1.06, "RPBE": -0.65, "ωB97M-V on a cluster": -1.15}, "agreement": "The slab's 3 methods with dispersion agree on the sign, and span 0.10 eV, or 9% of r²SCAN+rVV10's value. RPBE, without dispersion, has the same sign as r²SCAN+rVV10.", "zero_point_term_to_add_eV": {"r²SCAN+rVV10": 0.0}}, {"quantity": "desorption energy of what leaves", "definition": "The energy of the products apart less that of the path's end. It includes the surface's relaxation afterwards, and no barrier to it was searched for.", "eV": {"r²SCAN+rVV10": -0.21, "CCSD(T) on a cluster": -0.18, "HSE06-D3(BJ)": -0.18, "rev-vdW-DF2": -0.19, "RPBE": -0.48, "ωB97M-V on a cluster": -0.19}, "agreement": "The slab's 3 methods with dispersion agree on the sign, and span 0.03 eV, or 14% of r²SCAN+rVV10's value. RPBE, without dispersion, has the same sign as r²SCAN+rVV10.", "zero_point_term_to_add_eV": {"r²SCAN+rVV10": -0.05}}], "rate_constants": {"about": "log₁₀ of rates in s⁻¹ over one saddle at one site, by harmonic transition-state theory. Each takes its method's energies, and r²SCAN+rVV10's quantum vibrations of the atoms that the zero-point terms cover, with those under 50 cm⁻¹ raised to that. The spread is that of the methods with dispersion. It isn't the whole error, since tunnelling, other paths, anharmonic motion and the other atoms' entropy are left out. None is given where a barrier is too low for the theory, or from a molecule that the method binds by under 3kT. They haven't been checked against measurements, and aren't rates of growth or etching.", "tables": [{"of": "From the gas over the saddle. It's for a free site and an ideal gas at 1 Torr, and holds while adsorbed molecules mostly desorb again. None is given where they would mostly fill the site.", "rates": [{"celsius": 100, "log10_per_second": {"r²SCAN+rVV10": null, "CCSD(T) on a cluster": 1.8, "HSE06-D3(BJ)": null, "rev-vdW-DF2": 3.6, "RPBE": -4.3, "ωB97M-V on a cluster": null}}, {"celsius": 200, "log10_per_second": {"r²SCAN+rVV10": 3.9, "CCSD(T) on a cluster": 1.5, "HSE06-D3(BJ)": 2.9, "rev-vdW-DF2": 2.9, "RPBE": -3.4, "ωB97M-V on a cluster": 1.5}, "spread_in_decades": 2.4}, {"celsius": 300, "log10_per_second": {"r²SCAN+rVV10": 3.3, "CCSD(T) on a cluster": 1.3, "HSE06-D3(BJ)": 2.4, "rev-vdW-DF2": 2.4, "RPBE": -2.7, "ωB97M-V on a cluster": 1.3}, "spread_in_decades": 2.0}, {"celsius": 400, "log10_per_second": {"r²SCAN+rVV10": 2.9, "CCSD(T) on a cluster": 1.2, "HSE06-D3(BJ)": 2.2, "rev-vdW-DF2": 2.1, "RPBE": -2.2, "ωB97M-V on a cluster": 1.2}, "spread_in_decades": 1.7}]}, {"of": "From the adsorbed complex over the saddle. The molecule can desorb instead, so this doesn't rank gases by how readily they react.", "rates": [{"celsius": 100, "log10_per_second": {"r²SCAN+rVV10": 4.0, "CCSD(T) on a cluster": 1.9, "HSE06-D3(BJ)": 3.1, "rev-vdW-DF2": 4.1, "RPBE": 3.0, "ωB97M-V on a cluster": 1.8}, "spread_in_decades": 2.3}, {"celsius": 200, "log10_per_second": {"r²SCAN+rVV10": 5.8, "CCSD(T) on a cluster": 4.2, "HSE06-D3(BJ)": 5.1, "rev-vdW-DF2": 5.9, "RPBE": 5.0, "ωB97M-V on a cluster": 4.1}, "spread_in_decades": 1.8}, {"celsius": 300, "log10_per_second": {"r²SCAN+rVV10": 7.0, "CCSD(T) on a cluster": 5.7, "HSE06-D3(BJ)": 6.4, "rev-vdW-DF2": 7.1, "RPBE": 6.4, "ωB97M-V on a cluster": 5.6}, "spread_in_decades": 1.5}, {"celsius": 400, "log10_per_second": {"r²SCAN+rVV10": 7.9, "CCSD(T) on a cluster": 6.7, "HSE06-D3(BJ)": 7.4, "rev-vdW-DF2": 7.9, "RPBE": 7.3, "ωB97M-V on a cluster": 6.7}, "spread_in_decades": 1.2}]}]}, "notes": ["HSE06-D3(BJ)'s exact exchange is on VASP's coarser grid (PRECFOCK = Fast). "], "states": {"about": "All of these are r²SCAN+rVV10's, unless a key names another method. An atom's number is its place in the cell, and a bonded neighbour is any atom within about 1.3 times the sum of the covalent radii, which at a saddle can be a mere contact. Energies count from the surface before the step, with any arriving gas far away. An imaginary wavenumber is from DFT's curvature along a direction that the optimiser's model gave, so its size is roughly a lower limit. A slab's gap and edges are those of the whole thin slab at its k-points, surface states and underside included, so they aren't the material's own. Where a molecule has no bound empty level, its LUMO is a state of its box. The dipole is the whole cell's, and is positive where its positive end is on top. Bader's charges are from VASP's smooth valence density, in basins that critic2 found, and in tests lay up to 0.23 e from those of our DFT code (about 6% of Si's, and 10% of H's). ", "in_order": [{"state": "the surface before the step", "is": "a minimum", "lengths_Å": {"Ga112–C117": 1.95}, "bonded_neighbours_Å": {"Ga112": "O98 1.88, O104 2.24, C113 1.95, C117 1.95", "C117": "H118 1.09, H120 1.09, H119 1.09, Ga112 1.95"}, "bader_charges_e": {"Ga112": 1.48, "C117": -0.31}, "gap_eV": {"r²SCAN+rVV10": 5.27, "HSE06-D3(BJ)": 6.05}, "band_edges_from_the_vacuum_eV": {"r²SCAN+rVV10": {"highest_filled": -6.75, "lowest_empty": -1.49}, "HSE06-D3(BJ)": {"highest_filled": -7.37, "lowest_empty": -1.32}}, "dipole_e_Å": 0.03}, {"state": "the arriving gas", "is": "a molecule of C₂H₄O₂", "lengths_Å": {"O124–H128": 0.97}, "bonded_neighbours_Å": {"O123": "C122 1.20", "O124": "H128 0.97, C122 1.36", "H128": "O124 0.97"}, "bader_charges_e": {"O123": -1.21, "O124": -1.2, "H128": 0.65}, "homo_lumo_gap_eV": {"r²SCAN+rVV10": 6.02, "HSE06-D3(BJ)": 7.21}}, {"state": "the adsorbed complex", "is": "a minimum off the path, the lowest that was found with the gas whole, which may lie at another site", "energy_eV": -1.03, "lengths_Å": {"O124–H128": 1.05, "O123–Ga112": 2.09, "H128–O98": 1.48}, "bonded_neighbours_Å": {"O98": "Si74 1.61, Ga112 1.94", "Ga112": "O98 1.94, O123 2.09, C113 1.94, C117 1.95", "O123": "C122 1.24, Ga112 2.09", "O124": "H128 1.05, C122 1.31", "H128": "O124 1.05"}, "bader_charges_e": {"O98": -1.5, "Ga112": 1.48, "O123": -1.23, "O124": -1.25, "H128": 0.68, "sum over the atoms from the gas": 0.01}, "gap_eV": {"r²SCAN+rVV10": 4.95, "HSE06-D3(BJ)": 5.99}, "dipole_e_Å": 0.33, "other_bonds_since_the_reactants": "O104–Ga112 parted"}, {"state": "the path's start", "is": "a minimum", "energy_eV": -0.78, "lengths_Å": {"H128–C117": 2.57, "Ga112–O123": 2.15, "O124–H128": 0.98, "Ga112–C117": 1.96}, "other_bonds_since_the_reactants": "O104–Ga112 parted"}, {"state": "the saddle", "is": "a saddle", "energy_eV": -0.3, "lengths_Å": {"H128–C117": 1.4, "Ga112–O123": 1.97, "O124–H128": 1.27, "Ga112–C117": 2.11}, "angles_deg": {"O124–H128–C117": 168, "Ga112–C117–H128": 69, "C117–Ga112–O123": 104}, "imaginary_wavenumber_per_cm": 1103, "bonded_neighbours_Å": {"Ga112": "O98 1.84, O123 1.97, C113 1.93, C117 2.11", "C117": "H118 1.09, H120 1.10, H119 1.10, H128 1.40, Ga112 2.11", "O123": "C122 1.27, Ga112 1.97", "O124": "C122 1.28", "H128": "C117 1.40"}, "bader_charges_e": {"Ga112": 1.59, "C117": -0.55, "O123": -1.23, "O124": -1.21, "H128": 0.45}, "gap_eV": {"r²SCAN+rVV10": 5.66, "HSE06-D3(BJ)": 6.76}, "dipole_e_Å": 0.48, "other_bonds_since_the_reactants": "O104–Ga112 parted"}, {"state": "the path's end", "is": "a minimum", "energy_eV": -1.16, "lengths_Å": {"H128–C117": 1.1, "Ga112–O123": 1.86, "O124–H128": 2.6, "Ga112–C117": 2.67}, "bonded_neighbours_Å": {"Ga112": "O98 1.78, O123 1.86, C113 1.92", "C117": "H118 1.09, H120 1.09, H119 1.09, H128 1.10", "O123": "C122 1.31, Ga112 1.86", "O124": "C122 1.24", "H128": "C117 1.10"}, "bader_charges_e": {"Ga112": 1.64, "C117": -0.1, "O123": -1.25, "O124": -1.25, "H128": -0.02}, "gap_eV": {"r²SCAN+rVV10": 5.96, "HSE06-D3(BJ)": 7.13}, "dipole_e_Å": 0.54, "other_bonds_since_the_reactants": "O104–Ga112 parted"}, {"state": "the surface after the step", "is": "a minimum", "lengths_Å": {"Ga112–O123": 2.08}, "bonded_neighbours_Å": {"Ga112": "O98 1.79, O124 1.99, O123 2.08, C113 1.93, C122 2.39", "O123": "C122 1.26, Ga112 2.08", "O124": "C122 1.29, Ga112 1.99"}, "bader_charges_e": {"Ga112": 1.7, "O123": -1.22, "O124": -1.23}, "gap_eV": {"r²SCAN+rVV10": 6.01, "HSE06-D3(BJ)": 7.13}, "band_edges_from_the_vacuum_eV": {"r²SCAN+rVV10": {"highest_filled": -7.38, "lowest_empty": -1.37}, "HSE06-D3(BJ)": {"highest_filled": -8.16, "lowest_empty": -1.04}}, "dipole_e_Å": 0.41, "other_bonds_since_the_reactants": "Ga112–O124 formed, and O104–Ga112 parted"}, {"state": "the leaving gas", "is": "a molecule of CH₄", "lengths_Å": {"H128–C117": 1.09}, "bonded_neighbours_Å": {"C117": "H119 1.09, H118 1.09, H128 1.09, H120 1.09", "H128": "C117 1.09"}, "bader_charges_e": {"C117": 0.03, "H128": -0.03}, "homo_lumo_gap_eV": {"r²SCAN+rVV10": 9.67, "HSE06-D3(BJ)": 10.15}}]}, "structures": {"about": "Positions in Å of the reacting groups and the atoms that hold them, with the vacuum along +z. The slab is periodic in its plane, so two bonded atoms may be printed a cell apart. The minima and saddles are r²SCAN+rVV10's.", "the path's start": "O98 1.34 11.51 13.76; Ga112 1.65 10.89 15.51; C113 2.05 8.99 15.65; C117 2.16 12.40 16.65; H118 1.71 12.29 17.65; H119 3.25 12.38 16.77; H120 1.91 13.39 16.26; C121 -2.77 11.48 15.82; C122 -1.30 11.70 15.75; O123 -0.48 10.81 15.85; O124 -0.98 12.99 15.59; H125 -2.99 10.41 15.86; H126 -3.25 11.93 14.95; H127 -3.17 11.98 16.70; H128 -0.01 13.11 15.49", "the saddle": "O98 1.22 11.45 13.74; Ga112 1.10 10.75 15.44; C113 1.99 9.12 15.95; C117 1.46 12.48 16.60; H118 1.40 12.19 17.65; H119 2.50 12.38 16.25; H120 1.30 13.56 16.53; C121 -3.05 11.42 15.69; C122 -1.56 11.54 15.66; O123 -0.85 10.49 15.59; O124 -1.03 12.70 15.73; H125 -3.35 10.38 15.60; H126 -3.48 12.01 14.89; H127 -3.41 11.84 16.63; H128 0.19 12.54 16.01", "the path's end": "O98 1.27 11.33 13.80; Ga112 1.29 10.78 15.49; C113 2.37 9.46 16.37; C117 2.64 12.87 16.43; H118 3.11 12.42 17.31; H119 3.06 12.44 15.52; H120 2.85 13.94 16.38; C121 -2.67 11.77 15.96; C122 -1.20 12.03 15.78; O123 -0.43 11.04 16.15; O124 -0.76 13.10 15.34; H125 -2.92 10.78 15.59; H126 -3.26 12.53 15.45; H127 -2.89 11.80 17.03; H128 1.55 12.81 16.50"}, "notes_on_the_results": {"doubts": ["The products apart lie below the path's end, so the surface or the molecule has rearranged, and the desorption energy is no plain binding energy."]}, "run_times": ["search for the lowest product with the learned potential PET-MAD and D3(BJ), 2 runs (125 to 128 atoms): 633 to 885 s each on 16 vCPUs (AMD EPYC).", "first guesses at the step's saddles with the learned potential PET-MAD and D3(BJ), 2 runs (125 to 128 atoms): 324 to 620 s each on 16 vCPUs (AMD EPYC, Intel Xeon).", "relaxations with a learned potential, and not DFT, 3 runs (120 to 128 atoms): 39 to 80 s each on one shared H100.", "checks of the proposed structures with the learned potential PET-MAD and D3(BJ), 3 runs (125 to 128 atoms): 49 to 247 s each on 8 vCPUs (AMD EPYC, Intel Xeon).", "search for the step's paths with the learned potential PET-MAD and D3(BJ) (128 atoms): 4,905 s on 16 vCPUs (AMD EPYC).", "searches for saddles and their ends with a learned potential, and not DFT, 3 runs (128 atoms): 31 to 195 s each on one shared H100.", "single points of a molecule or a capped cluster in HSE06-D3(BJ), ωB97M-V, r²SCAN+rVV10, in a triple-zeta basis, in PySCF, 4 runs (5 to 20 atoms): 14 to 162 s each on 8 vCPUs (AMD EPYC, Intel Xeon).", "CCSD(T) of a molecule or a capped cluster in a triple-zeta basis, with MP2 in a quadruple-zeta one, in PySCF, 5 runs (17 to 25 atoms): 253 to 2,736 s each on 16 vCPUs (AMD EPYC, Intel Xeon).", "CCSD(T) of a molecule or a capped cluster in a triple-zeta basis, with MP2 in a quadruple-zeta one, in PySCF, 2 runs (5 to 8 atoms): 9 to 28 s each on 8 vCPUs (AMD EPYC, Intel Xeon).", "single points of a molecule or a capped cluster in HSE06-D3(BJ), ωB97M-V, r²SCAN+rVV10, in a triple-zeta basis, in PySCF, 3 runs (25 atoms): 161 to 174 s each on 16 vCPUs (Intel Xeon)."]}